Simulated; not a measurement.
{"formula": "C18H12Cl4", "space_group": "P2_1/c", "property": "refractive index and optical absorption", "method": {"name": "r²SCAN+rVV10 by independent particles, moved to HSE06's gap, without excitons, local fields, phonons or spin–orbit coupling", "program": "dft", "known_error": "In our tests on three crystals of molecules or rare-gas atoms the refractive index was 6 to 9% too high, partly because their relaxed cells are denser than the measured ones."}, "notes": ["Local fields, which are strong in a molecule or a molecular ion, would lower the index most along its bonds, and can halve the birefringence.", "The onsets rest on HSE06's gap, which is too narrow in such crystals, and leave out excitons, which lower a real edge and so take back much of that error, or reverse it. In our two tests, that gap lay 0.3 and 0.4 eV above the measured edge of absorption.", "Coordinates of k are in the reciprocal axes of the conventional cell."], "caution": "The crystal's structure or ground state is in some doubt; see the notes after the results.", "values": {"refractive_index_at_long_wavelengths": 2.14, "electronic_permittivity": 4.8, "refractive_index_at_589_nm": 2.81, "refractive_index_at_589_nm_by_polarisation": {"at 14° from a": 1.68, "along b": 2.66, "at 14° from c": 4.1}, "birefringence_at_long_wavelengths": 1.101, "birefringence_at_589_nm": 2.422, "abbe_number": null, "onset_of_direct_absorption_at_1_per_μm_eV": 2.29, "onset_above_band_gap_eV": 0.0, "onset_of_direct_absorption_at_10_per_μm_eV": 2.38, "direct_absorption_at_589_nm_per_μm": 0, "efficiency_of_an_ideal_solar_cell_0.5_μm_thick_by_direct_absorption_percent": 11.6}, "structure": {"cell": {"a": 3.82, "b": 13.548, "c": 14.739, "beta": 90.68}, "sites": [["C", "4e", 0.0093, 0.0394, 0.4714], ["C", "4e", 0.1368, 0.6245, 0.1697], ["C", "4e", 0.1683, 0.5453, 0.114], ["C", "4e", 0.266, 0.7252, 0.3075], ["C", "4e", 0.2885, 0.6357, 0.2593], ["C", "4e", 0.393, 0.7363, 0.3954], ["C", "4e", 0.4107, 0.0666, 0.1077], ["C", "4e", 0.4451, 0.1564, 0.063], ["C", "4e", 0.4548, 0.5574, 0.3053], ["H", "4e", -0.0241, 0.6851, 0.1457], ["H", "4e", 0.1723, 0.102, 0.4909], ["H", "4e", 0.2809, 0.005, 0.0748], ["H", "4e", 0.3316, 0.0172, 0.6333], ["H", "4e", 0.3647, 0.6941, 0.9306], ["H", "4e", 0.4778, 0.0133, 0.7716], ["Cl", "4e", 0.0782, 0.671, 0.7574], ["Cl", "4e", 0.2838, 0.1691, 0.9534]], "relaxed_in": "r²SCAN+rVV10", "starting_structure": "a measured one from the Crystallography Open Database"}, "ground_state": {"method": "r²SCAN+rVV10", "program": "dft", "energy_above_hull_meV_per_atom": 200, "magnetic_order": "none"}, "notes_on_the_results": {"notes": ["Every transition is moved up by 0.53 eV, which makes the least direct gap 2.29 eV, as in HSE06. That is also its band gap.", "The transition across r²SCAN+rVV10's least direct gap, at the zone-boundary point k = (0.5, 0, 0), is weak: its Kane energy 2|p|²/m is 0.63 eV, as a mean over polarisations. The first transition at that point whose mean Kane energy is 1 eV or more lies 0.15 eV higher. But absorption is strong just above that gap, so the transition across the least direct gap doesn't describe the edge.", "Some polarisation reaches 1 per μm at 2.29 eV, but from 2.80 to 3.46 eV none does, and only at 3.57 eV do they all. The first polarisation lies along b and the last nearly perpendicular to the ab plane, 90° apart. In between, the strongest absorption falls back to 0.00 per μm, at 2.90 eV.", "Up to 9 eV, the mean ε₂, smoothed by 0.1 eV, has 6 peaks, of which the lowest in energy and the most prominent are 18 at 2.5 eV, 1.2 at 4.1 eV, 3.1 at 5.6 eV and 1.4 at 6.6 eV.", "The mean index rises by 0.3141 from 656 to 486 nm, for an Abbe number of 5.8, which doesn't count, since the crystal absorbs at or near those wavelengths.", "The mean indices, the absorption, its onsets and the efficiency are from n and k averaged over the three principal polarisations, whose permittivities are the eigenvalues of the complex tensor. The electronic permittivity is the mean of those eigenvalues in the static limit, and so needn't be the mean index squared.", "Sunlight (AM1.5G) offers 9.0 mA/cm² above the band gap of 2.29 eV, of which a film 500 nm thick on a mirror, with no reflection at its front, absorbs 6.3. With only the radiative loss of a perfect absorber with that gap, a film's efficiency would be 11.6%.", "At photon energies where a polarisation has a negative ε₁ and an ε₂ under 0.05, it reflects light and hardly absorbs it, so its k counts as zero in the absorption, the onsets and the efficiency. That holds for a uniform film, and for these smeared lines, which have no far tails. Lines with tails could absorb much of that light, and so could a film of very fine grains, unless all three ε₁ are negative. Counting that k would raise the efficiency from 11.6 to 16.5%.", "The remaining notes are on the crystal's structure and ground state.", "Its volume ends 7% smaller than in the measured structure from which it began. The calculation leaves out thermal and zero-point expansion.", "In our tests on crystals of molecules, so narrow a gap in r²SCAN+rVV10 was typically 25 to 40% narrower than HSE06's, which may itself be too narrow."]}, "run_times": {"this_property": ["HSE06 single point with band energies (68 atoms, 12 k-points, bands at 4 k-points): 84 s on 32 vCPUs (Intel Xeon).", "r²SCAN+rVV10 single point with independent-particle optics (68 atoms, 24 k-points, 288 bands, k·p interpolation between the k-points): 69 s on 16 vCPUs (AMD EPYC).", "r²SCAN+rVV10 single point with independent-particle optics (68 atoms, 24 k-points, 1 k-point for the optics, 91 empty bands): 36 s on 16 vCPUs (Intel Xeon).", "Together these used 73 vCPU-minutes."]}}